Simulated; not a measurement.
{"formula": "CoSn4", "space_group": "I4_1/acd", "property": "magnetic ground state among collinear orders", "method": {"name": "r²SCAN", "program": "dft", "known_error": "On metals of V to Ni other than oxides and halides in our tests, it told rightly whether a magnet has a net moment or is an antiferromagnet in 82 of 96, made strong magnets' net moments 14% too large on average, and gave moments to 13 of 22 that have no magnetic order. Its competing phases and elements may have used any of our builds. Put on one zero, their energies agreed within 0.13 meV per atom in nine of ten, but about one magnetic run in fifty ended in another state."}, "notes": ["The moments are spins alone, and a site's is that within a sphere whose radius is about 0.4 of its atom's shortest bond.", "The values with spin–orbit coupling rest on a further run, with no atom moved and the spins started along c. All the others leave it out.", "r²SCAN puts the magnetic metals Cr, Fe and Co too low in energy beside many of their compounds, so one that has been made can seem unstable, most of all where that element is among its competing phases. r²SCAN puts grey tin, the reference for Sn, about 0.1 eV per atom too far below white tin, the metal (against the real difference in Mehl et al., arXiv:2010.07168). So a metal's formation energy can be about 0.1 eV too high for each Sn atom, as our fit to measured intermetallics also finds, with a wide scatter. That changes its energy above the hull only where elemental Sn is a competing phase.", "Plain r²SCAN's moments in the antiferromagnetic metals that we tested were about right where the measured ones are large, but 1 to 2 μB too high where those are about 2 μB or less. Plain r²SCAN also gives moments, small or large, to many metals that have no magnetic order."], "caution": "Some of these results are doubtful; see the notes after them.", "values": {"magnetic_order": "antiferromagnetic", "kind_of_order_is_decided_in_this_method": false, "net_moment_μB_per_formula_unit": 0.0, "site_moments_μB": {"Co": [0.4, -0.4]}, "with_spin_orbit": {"sizes_of_spin_moments_μB": {"Co": 0.34}}, "without_it_on_the_same_k_points": {"sizes_of_spin_moments_μB": {"Co": 0.34}}, "list_of_orders": [{"order": "the ground state's order (spins opposed in all of the Co–Co pairs at 4.37 Å)", "energy_meV_per_magnetic_atom": -3.0}, {"order": "parallel spins (0.2 μB on Co)", "energy_meV_per_magnetic_atom": 0}, {"order": "no moments", "energy_meV_per_magnetic_atom": 1.2}]}, "structure": {"origin_choice": 2, "cell": {"a": 6.179, "c": 23.357}, "sites": [["Co", "8b", 0, 0.25, 0.125], ["Sn", "32g", 0.1946, 0.0533, 0.3123]], "relaxed_in": "r²SCAN", "starting_structure": "a guess, made by putting other elements into another crystal's structure, and relaxing or resizing it with learned potentials"}, "ground_state": {"method": "r²SCAN", "program": "dft", "energy_above_hull_meV_per_atom": 85}, "notes_on_the_results": {"notes": ["By their coarse meshes of k-points, the list's energies can be several meV off.", "The magnetic order is undecided, since the lowest states are too close to rank with confidence. The values are for one of them. Spins are opposed in all of the Co–Co pairs at 4.37 Å and in none at 6.18 Å. The spins form alternating (100) layers, 3.1 Å apart. DFT often gives a metal weak moments that the real one lacks, so this one's may not be real.", "This is the lowest state found from nine collinear starts. The list's distances and energies, per Co, are from rougher runs with fewer k-points, on the structure relaxed from parallel spins. With the full k-points, and relaxed only where that promised a gain, this state lies 2.0 meV per Co below parallel spins. Relaxing this order promised next to no gain, so its structure is the one to which the parallel start relaxed."]}}